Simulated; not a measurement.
{"formula": "Y3Ru2Hg", "space_group": "P4/mmm", "property": "Bader charges", "method": {"name": "r²SCAN, with Bader's analysis of the density", "program": "our DFT code", "known_error": "In our tests on over 100 crystals, our DFT code's and VASP's mean charges of an element differed by 0.01 e in the median, and by about 0.3 e at most, in perchlorates, where our DFT code's match a calculation with all the electrons."}, "notes": ["A Bader charge is not an oxidation state: in a salt it's usually smaller, and in an alloy it also counts how the atoms share the space.", "Our own script averages the atoms' charges, and gives any maximum of the density on a bond between two like atoms of a non-metal or metalloid to those atoms.", "Electrons between the atoms, as in an electride, count as an atom's unless the density has a maximum there.", "The values leave out spin–orbit coupling."], "values": {"mean_charges_e": {"Y": 1.53, "Ru": -1.73, "Hg": -1.14}, "mean_basin_volumes_Å3": {"Y": 15.3, "Ru": 26.4, "Hg": 30.4}}, "structure": {"cell": {"a": 3.441, "c": 10.915}, "sites": [["Y", "1a", 0, 0, 0], ["Y", "2g", 0, 0, 0.3049], ["Ru", "2h", 0.5, 0.5, 0.1591], ["Hg", "1d", 0.5, 0.5, 0.5]], "relaxed_in": "r²SCAN", "starting_structure": "a calculated one from the Open Quantum Materials Database"}, "ground_state": {"method": "r²SCAN", "program": "our DFT code", "energy_above_hull_meV_per_atom": 0, "magnetic_order": "none"}, "run_times": {"this_property": ["Our DFT code, r²SCAN single point with Bader charges (6 atoms, 726 k-points): 20 s on 4 vCPUs (Intel Xeon)."]}}